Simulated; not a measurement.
{"formula": "ZnSb2O4", "space_group": "P4_2/mbc", "property": "vacancy", "of": {"defect": "O vacancy", "site": ["O", "8g", 0.1806, 0.6806, 0.25], "charge": 0}, "method": {"name": "r²SCAN supercell, relaxed in a fixed cell", "program": "dft", "known_error": "In 25 pure metals the vacancy's energy was 0.3 eV from the measured one on average and up to 1.1 eV off, and O's in twelve oxides 0.8 eV and up to 1.9; no alloy or metallic compound was checked, and of magnetic compounds only two oxides, whose O vacancies were 0.3 and 0.9 eV too high."}, "notes": ["It is in a supercell of 84 atoms that repeats every 10.4 Å.", "In the compound the chemical potential of O is at most its element's, and wherever it is lower, the vacancy costs less by as much.", "Only the neutral defect was calculated, though in a crystal with a gap a charged one may cost less.", "An element's sites are numbered in the order in which the structure lists them.", "The values leave out spin–orbit coupling.", "The remaining notes are on the crystal's structure and ground state.", "The gap in r²SCAN is typically 20 to 30% too narrow, by our tests."], "caution": "The crystal's structure or ground state is in some doubt; see the notes after the results.", "values": {"formation_energy_with_its_atom_put_in_its_element_eV": 3.68, "the_same_with_no_atom_moved_eV": 4.11, "element_as": "O₂ molecules", "change_of_net_moment_muB": 0.0}, "structure": {"cell": {"a": 8.559, "c": 5.949}, "sites": [["Zn", "4d", 0, 0.5, 0.25], ["Sb", "8h", 0.1633, 0.1782, 0], ["O", "8g", 0.1806, 0.6806, 0.25], ["O", "8h", 0.138, 0.4043, 0]], "relaxed_in": "r²SCAN", "starting_structure": "a measured one from the Crystallography Open Database"}, "ground_state": {"method": "r²SCAN", "program": "dft", "energy_above_hull_meV_per_atom": 0, "magnetic_order": "none"}, "notes_on_the_results": {"notes": ["Of the sites that DFT relaxed, the cheapest is O1.", "Relaxing moves the nearest atoms: 2 Sb by 0.23 Å inwards; 1 Zn by 0.22 Å outwards. The only distance that shortens by 0.4 Å or more, to under 3.6 Å, is Sb–Sb, from 3.54 to 3.07 Å.", "The crystal's gap in r²SCAN is 3.03 eV, and the vacancy leaves 2.0 electrons in it, about 0.9 eV above the valence band.", "A learned potential (PET-OMat) gave DFT its first guesses. It also pushed the atoms around this vacancy to look for other minima, and the lowest that it reached in that way led DFT to a higher form. Also relaxed: O2, 0.35 eV higher (its largest move is Sb's 0.30 Å and its highest filled level lies about 1.5 eV above the valence band); O1 from a pushed guess, 1.04 eV higher (its largest move is O's 1.78 Å, its shortest new contact is O–Sb at 1.94 Å and its highest filled level lies about 1.4 eV above the valence band).", "The remaining notes are on the crystal's structure and ground state.", "Learned potentials relaxed some other structures of this formula and put them higher, and DFT didn't calculate them, so one may still be lower."]}, "run_times": {"this_property": ["The learned potential PET-OMat, relaxations of a supercell with a vacancy (83 atoms, 2 defect positions): 2.1 min on 16 vCPUs (AMD EPYC).", "r²SCAN relaxation in a fixed cell, 5 runs (9 k-points): from 46 s (83 atoms, 5 steps) to 57 s (83 atoms, 6 steps) on 16 vCPUs (AMD EPYC), summing to 4.3 min.", "r²SCAN single point, 11 runs (83 atoms): from 26 s (9 k-points) to 80 s (9 k-points, spin-polarised) on 16 vCPUs (AMD EPYC), summing to 10 min.", "r²SCAN single point, 2 runs (28 atoms): 18 s (27 k-points) and 29 s (48 k-points) on 4 vCPUs (AMD EPYC).", "Together these used 4.5 vCPU-hours.", "Its runs, timed or not, include those on the perfect crystal, but not any shared ones behind its element's energy."]}}